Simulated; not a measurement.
{"formula": "CaInAlS4", "space_group": "Cmcm", "property": "band gap under pressure", "method": {"name": "r²SCAN, from cells of slightly less and more volume with the shape and atoms relaxed, at 0 K", "program": "dft", "known_error": "In our tests of r²SCAN on nine mostly stiff crystals without moments, the gap's dE/d ln V was on average 1.0 eV from the measured one and its dE/dP 7 meV per GPa, though a soft crystal's error per GPa can be many times that."}, "notes": ["The remaining notes are on the crystal's structure and ground state.", "The gap in r²SCAN is typically 20 to 30% too narrow, by our tests."], "structure": {"cell": {"a": 7.555, "b": 11.586, "c": 7.733}, "sites": [["Ca", "4a", 0, 0, 0], ["In", "4c", 0, 0.3543, 0.25], ["Al", "4c", 0, 0.6413, 0.25], ["S", "8f", 0, 0.242, 0.5186], ["S", "8g", 0.2287, 0.5123, 0.25]], "relaxed_in": "r²SCAN", "starting_structure": "a calculated one from the Alexandria database"}, "values": {"gap_slope_with_pressure_meV_per_GPa": 31.2, "gap_slope_with_log_volume_eV": -1.74, "least_direct_gap_slope_with_log_volume_eV": -1.74, "hydrostatic_bulk_modulus_GPa": 55.8}, "ground_state": {"method": "r²SCAN", "program": "dft", "energy_above_hull_meV_per_atom": 35, "band_gap_eV": 1.92, "magnetic_order": "none"}, "notes_on_the_results": {"notes": ["With 2% less and more volume (steps of 0.02 in ln V), and the shape and atoms relaxed, the pressure changes by +1.17 and −1.07 GPa, which is a bulk modulus of 55.8 GPa. Each 1% of volume changes a by 0.44%, b by 0.28% and c by 0.28%.", "The r²SCAN gap changes by +34 meV when squeezed and by −36 meV when stretched, so dE/d ln V is −1.74 eV and dE/dP is 31.2 meV per GPa.", "The gap stays direct, so the least direct gap has nearly the same slope."]}, "run_times": {"this_property": ["r²SCAN relaxation in a fixed cell, 6 runs (14 atoms, 128 k-points): from 11 s (3 steps) to 18 s (4 steps) on 16 vCPUs (AMD EPYC), summing to 75 s.", "r²SCAN single point with band energies, 3 runs (14 atoms, 36 k-points, bands at 36 k-points): 18 to 19 s each on 4 vCPUs (AMD EPYC), summing to 55 s.", "Together these used 24 vCPU-minutes."]}}